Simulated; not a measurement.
{"formula": "BaNi(SeO3)2", "space_group": "C2/c", "property": "effective masses", "method": {"name": "r²SCAN+U without spin–orbit coupling or phonons, as the bare bands' conductivity masses, averaged over each edge's carriers at 300 K", "program": "The DFT code and BoltzTraP2 26.3.1"}, "notes": ["A carrier's mass is the harmonic mean over directions.", "The distance to the next band is the least at one k-point, among the states within 0.1 eV of the edge.", "A density-of-states mass is that of one band with both spins which would hold as many carriers.", "The moments are held in their order, which a real crystal may have lost at 300 K. Another order, even of nearly the same energy, can halve or double a heavy mass.", "These masses can depend strongly on the U, and with the same U two codes differed by a quarter in one of our tests. Real carriers in such a crystal may hop as small polarons, which are left out.", "Coordinates of k are in the reciprocal axes of the conventional cell.", "The remaining notes are on the crystal's structure and ground state.", "In our tests on oxides of divalent Mn or Ni, the gap in r²SCAN with a U was mostly too narrow, by up to 1.8 eV.", "r²SCAN+U can choose the wrong magnetic order, or give one to a crystal that really has none."], "caution": "Some of these results are doubtful; see the notes after them.", "structure": {"cell": {"a": 7.824, "b": 5.202, "c": 15.921, "beta": 97.52}, "sites": [["Ba", "4e", 0, 0.0185, 0.25], ["Ni", "4a", 0, 0, 0], ["Se", "8f", 0.1619, 0.4965, 0.4104], ["O", "8f", 0.0676, 0.209, 0.906], ["O", "8f", 0.0062, 0.2949, 0.0811], ["O", "8f", 0.189, 0.4592, 0.3084]], "relaxed_in": "r²SCAN+U (U = 2.4 eV on Ni)", "starting_structure": "a calculated one from the Open Quantum Materials Database"}, "values": {"electron_mass_mₑ": 5.4, "electron_masses_by_direction_mₑ": {"at 3° from a": 2.8, "along b": 5.6, "at 3° from the normal to the ab plane": "over 50"}, "electron_density_of_states_mass_mₑ": 3.2, "effective_density_of_conduction_states_at_300_K_per_cm3": 1.4e+20, "conduction_bottom_at": "zone-boundary point k = (1, 0, 0)", "distance_to_the_next_conduction_band_of_its_spin_eV": 0.0, "distance_to_the_conduction_bottom_of_the_other_spin_eV": 1.99, "hole_mass_mₑ": 4.0, "hole_masses_by_direction_mₑ": {"along b": 2.1, "at 28° from [10−1]": 5.1, "at 10° from [101]": 13}, "hole_density_of_states_mass_mₑ": 2.3, "effective_density_of_valence_states_at_300_K_per_cm3": 8.7e+19, "valence_top_at": "zone-boundary point k = (1, 0, 0)", "distance_to_the_next_valence_band_of_its_spin_eV": 0.0, "distance_to_the_valence_top_of_the_other_spin_eV": 0.37}, "ground_state": {"method": "r²SCAN+U", "program": "dft", "energy_above_hull_meV_per_atom": 68, "magnetic_order": "ferromagnetic", "kind_of_order_is_decided_in_this_method": false}, "notes_on_the_results": {"notes": ["The remaining notes are on the crystal's structure and ground state.", "The crystal lies 68 meV per atom above another structure of this formula, one built by analogy with a form of BaCoSe₂O₆, in space group Pnma.", "The magnetic order is undecided, since the lowest states are too close to rank with confidence."], "on_the_method": {"known_error": "We have no test on magnets or on bands as narrow as its electrons' and holes', whose masses depend strongly on the functional and the U, and whose real carriers often hop as small polarons."}}, "run_times": {"this_property": ["r²SCAN+U single point with band energies, 5 runs (20 atoms, 128 k-points, spin-polarised): from 22 s (bands at 19 k-points) to 84 s (bands at 249 k-points) on 16 vCPUs (AMD EPYC), summing to 4.1 min.", "BoltzTraP2, band interpolation and Boltzmann transport (20 atoms, 8 bands, 293 irreducible k-points): 6 s on 4 vCPUs (AMD EPYC).", "Together these used 66 vCPU-minutes."]}}